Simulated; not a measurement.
{"material": "amorphous SiO₂/largely crystalline HfO₂ with an oxide layer of 50% In and 50% Th", "family": "dipole layers between amorphous silica and largely crystalline hafnia", "design": {"dopant": "Th", "codopant": "In", "share": 50}, "added_cations_1e14_per_cm2": {"In": 3.63, "Th": 3.63}, "method": "Learned potentials made this structure. NEP89 quenched the two films, and PET-MAD relaxed them, and then, with every mass set to 25 u, melted the middle of the stack at 5000 K, held it at 3200 K for 4.5 ps, cooled it to 1400 K in 9 ps and then to 100 K, and relaxed it. r²SCAN at 500 eV (PAW, Γ point, dipole correction) then relaxed it for up to 12 steps, towards 0.12 eV/Å. Atoms tagged 0 stayed where the potentials put them, and those tagged 2 moved as one body. The undoped stacks' and crystalline oxides' values were calculated beforehand in the DFT code, with the same PAW files. A threshold shift is the vacuum step of a blank, which is the same stack with a layer of HfO₂, less this stack's.", "check_against_measurements": "This method missed its check: for six elements, differences between mean shifts were 0.32 V off, where 0.25 was allowed and predicting no change gives 0.44. That supports a large change's direction, and not its size. The other quantities are unchecked. No measured shift was compared for In. No measured shift was compared for Th.", "limits": "There is no silicon channel, gate metal or fixed charge, and the layer was put at the interface by hand. The potentials have no explicit long-range electrostatics. PET-MAD's energies favour large dipoles more than r²SCAN's do, so it probably exaggerates differences between layers. The slab's free faces can set its gap. The melt's height is fixed by an assumed volume for each oxide, which the added thickness mostly repeats.", "note": "This is one small glass. Its step scatters from glass to glass by 0.6 to 1.2 V, depending on the layer, so only the mean of many is a prediction. A state's shares are as the DFT code divides it among the atoms, and another division would give other shares.", "zero_of_the_shifts": "The blank only adds HfO₂ to HfO₂, which should shift nothing, yet its vacuum step lies 0.26 ± 0.05 V from that of the stack with no layer, for an unknown cause. So the zero of these shifts is unsure by about that much, and those from the blank were mostly more negative than the measured ones. This layer's mean shift is negative from the blank and positive from the stack with no layer, so the calculation doesn't show which way it moves a threshold.", "threshold_shift_of_all_cells_V": {"mean": -0.2, "standard_error": 0.065, "cells": 126, "mean_from_the_stack_with_no_layer": 0.063}, "r2SCAN": {"vacuum_step_hafnia_less_silica_eV": -1.785, "slab_gap_eV": 3.793, "highest_filled_state_shares": {"O": 0.94, "Si": 0.02, "Hf": 0.01, "In": 0.01, "Th": 0.03}, "lowest_empty_state_shares": {"O": 0.54, "Si": 0.03, "Hf": 0.14, "In": 0.25, "Th": 0.04}, "threshold_shift_V": 0.096, "largest_force_left_eV_per_angstrom": 0.248, "dopants": {"In": {"effective_coordination_number": 4.84, "oxygen_bond_angstrom": 2.129, "share_of_its_oxygens_on_Si": 0.38, "share_of_its_oxygens_on_Hf": 0.5}, "Th": {"effective_coordination_number": 5.4, "oxygen_bond_angstrom": 2.309, "share_of_its_oxygens_on_Si": 0.28, "share_of_its_oxygens_on_Hf": 0.61}}, "Si_O_Si_bridges": 42, "oxygens_on_one_Si": 12, "O_O_bonds": 0}, "structure_from_the_learned_potentials": {"cell_angstrom": [10.5, 10.5, 29.0], "elements": "O O O O O O O O O Si O O Si Si O Si Si Si O O O O O O O Si O O O O O Si O O O O O O O O O O Si Si Si O Si O O O Si O O O Si Si O O Si Si Si O Si O Si Si O O Si O Si Si O Hf O O O O O O O Hf Hf O O O Hf Hf O Hf O O O Hf Hf O Hf O O O Hf O O O O O O Hf O O O O Hf O O Hf O Hf Hf O O O O Hf O Hf O O O O O Hf O Hf Hf O Hf Hf O Hf O Hf O O In Th O In O O O O O O O In O O In Th O Th O O Th O", "tags": "1001000100101011101011011101100011011110001100100000001011101111101100002221211212211121211222111111121212112122211111221221121112222212212221221111111111111111111111", "positions_angstrom": [[4.049, 3.414, 13.04], [7.977, 2.748, 6.709], [0.426, 9.484, 7.292], [3.235, 0.586, 12.34], [2.584, 2.646, 5.582], [4.185, 0.449, 6.043], [9.515, 9.741, 5.105], [1.718, 5.682, 9.784], [2.039, 4.202, 7.608], [7.746, 1.691, 7.905], [1.645, 10.272, 9.909], [6.371, 1.012, 7.448], [2.454, 1.058, 9.312], [0.568, 9.525, 5.665], [8.881, 2.989, 11.582], [5.392, 5.332, 9.566], [1.295, 6.335, 11.204], [9.56, 9.828, 8.079], [6.387, 10.132, 9.968], [1.297, 8.131, 5.168], [8.508, 6.178, 9.988], [4.071, 0.787, 9.411], [8.597, 4.931, 5.468], [7.68, 8.364, 11.468], [7.58, 2.068, 9.495], [5.479, 3.686, 12.376], [0.085, 3.268, 6.08], [7.57, 6.06, 12.48], [6.021, 6.722, 10.213], [8.351, 9.051, 7.324], [9.152, 0.88, 7.909], [5.559, 10.349, 6.701], [6.273, 2.374, 11.813], [0.856, 7.86, 10.9], [2.138, 6.81, 7.344], [2.091, 2.418, 10.071], [9.699, 9.447, 9.639], [5.64, 9.766, 12.497], [1.073, 2.228, 13.315], [9.245, 4.48, 8.052], [2.243, 1.184, 7.734], [7.773, 6.522, 7.419], [7.442, 6.793, 11.06], [4.05, 9.72, 12.076], [9.147, 3.828, 6.544], [1.614, 5.299, 5.285], [7.7, 2.044, 11.111], [8.038, 7.598, 5.082], [1.598, 0.23, 5.332], [6.657, 4.666, 8.679], [1.607, 3.85, 6.09], [4.051, 5.562, 8.602], [10.165, 6.702, 6.448], [6.602, 9.758, 5.561], [6.883, 9.746, 11.426], [1.216, 6.734, 6.009], [2.133, 6.11, 17.292], [3.127, 8.803, 13.056], [4.888, 9.9, 9.404], [2.69, 1.112, 6.165], [3.222, 7.206, 13.416], [2.604, 6.379, 12.195], [0.472, 9.422, 10.672], [4.103, 9.054, 10.576], [1.601, 6.145, 15.751], [8.066, 5.465, 8.6], [5.161, 4.487, 10.955], [7.918, 0.457, 11.831], [8.619, 6.443, 6.046], [5.19, 9.317, 7.933], [2.451, 5.576, 8.356], [8.099, 9.102, 5.712], [5.517, 3.976, 22.1], [4.048, 7.476, 23.488], [2.752, 2.23, 23.863], [3.647, 7.76, 18.643], [5.194, 9.226, 23.913], [7.206, 5.771, 19.901], [6.944, 9.236, 20.364], [8.047, 3.978, 21.91], [1.883, 3.513, 18.009], [6.634, 5.726, 22.391], [1.383, 2.229, 22.388], [1.442, 2.278, 20.271], [9.378, 9.554, 19.406], [0.023, 6.452, 15.691], [1.384, 9.228, 22.385], [9.279, 5.712, 17.038], [10.445, 2.226, 23.914], [2.639, 0.516, 19.769], [7.321, 8.148, 18.074], [2.753, 9.231, 23.86], [2.751, 5.732, 23.862], [4.047, 0.476, 23.49], [7.905, 3.79, 19.654], [3.95, 2.214, 19.872], [2.745, 3.945, 19.814], [7.381, 6.067, 16.692], [1.698, 5.68, 20.187], [6.874, 3.354, 17.982], [6.821, 9.469, 16.575], [2.797, 7.478, 21.903], [1.73, 9.195, 20.191], [5.192, 5.726, 23.913], [8.849, 4.365, 15.434], [8.002, 5.729, 23.867], [6.672, 2.19, 20.24], [5.349, 1.888, 18.48], [0.267, 3.979, 22.101], [8.654, 2.075, 14.15], [0.268, 7.478, 22.1], [10.446, 9.228, 23.913], [9.298, 7.478, 23.493], [1.395, 0.776, 18.234], [9.737, 1.4, 17.038], [3.416, 4.208, 16.692], [9.489, 4.19, 18.351], [0.489, 10.312, 16.664], [4.046, 3.975, 23.491], [8.048, 0.478, 21.908], [6.84, 0.484, 18.108], [8.004, 2.23, 23.868], [8.049, 7.477, 21.909], [0.17, 2.43, 18.464], [9.938, 6.912, 18.688], [6.635, 2.228, 22.393], [4.08, 0.153, 18.376], [10.256, 10.034, 14.827], [4.212, 4.664, 18.655], [2.797, 0.478, 21.904], [5.519, 0.478, 22.101], [9.3, 0.476, 23.492], [0.269, 0.478, 22.097], [1.383, 5.729, 22.387], [1.674, 7.423, 19.054], [5.194, 2.227, 23.918], [6.635, 9.227, 22.39], [8.016, 0.404, 19.805], [5.521, 7.477, 22.1], [9.297, 3.977, 23.495], [8.003, 9.23, 23.866], [8.41, 7.827, 19.734], [2.795, 3.978, 21.906], [10.445, 5.728, 23.915], [1.458, 0.117, 13.607], [5.483, 6.549, 18.122], [2.229, 10.498, 15.622], [3.345, 9.244, 16.956], [6.85, 0.617, 15.388], [5.167, 8.452, 16.375], [0.145, 10.07, 12.102], [2.018, 4.641, 15.25], [4.651, 2.596, 16.706], [0.289, 5.371, 12.01], [7.667, 8.628, 14.934], [2.608, 2.597, 11.976], [6.33, 4.131, 13.746], [4.859, 5.515, 16.181], [8.463, 10.498, 13.981], [6.631, 6.444, 14.499], [2.408, 7.224, 14.826], [9.956, 3.789, 13.338], [1.313, 8.648, 17.419], [9.202, 2.129, 19.824], [7.14, 2.842, 15.61], [4.768, 6.862, 13.559]]}, "structure_after_r2SCAN": {"cell_angstrom": [10.5, 10.5, 29.0], "elements": "O O O O O O O O O Si O O Si Si O Si Si Si O O O O O O O Si O O O O O Si O O O O O O O O O O Si Si Si O Si O O O Si O O O Si Si O O Si Si Si O Si O Si Si O O Si O Si Si O Hf O O O O O O O Hf Hf O O O Hf Hf O Hf O O O Hf Hf O Hf O O O Hf O O O O O O Hf O O O O Hf O O Hf O Hf Hf O O O O Hf O Hf O O O O O Hf O Hf Hf O Hf Hf O Hf O Hf O O In Th O In O O O O O O O In O O In Th O Th O O Th O", "tags": "1001000100101011101011011101100011011110001100100000001011101111101100002221211212211121211222111111121212112122211111221221121112222212212221221111111111111111111111", "positions_angstrom": [[4.248, 3.419, 13.116], [7.977, 2.748, 6.709], [0.426, 9.484, 7.292], [3.345, 0.615, 12.296], [2.584, 2.646, 5.582], [4.185, 0.449, 6.043], [9.515, 9.741, 5.105], [1.668, 5.72, 9.743], [2.039, 4.202, 7.608], [7.746, 1.691, 7.905], [1.62, 10.415, 9.977], [6.371, 1.012, 7.448], [2.476, 1.138, 9.312], [0.568, 9.525, 5.665], [9.008, 3.009, 11.441], [5.399, 5.342, 9.558], [1.25, 6.41, 11.141], [9.56, 9.828, 8.079], [6.398, 10.178, 9.894], [1.297, 8.131, 5.168], [8.559, 6.257, 9.912], [4.086, 0.824, 9.398], [8.597, 4.931, 5.468], [7.716, 8.411, 11.392], [7.566, 2.125, 9.451], [5.648, 3.711, 12.377], [0.085, 3.268, 6.08], [7.617, 6.057, 12.328], [6.04, 6.751, 10.145], [8.351, 9.051, 7.324], [9.152, 0.88, 7.909], [5.559, 10.349, 6.701], [6.382, 2.394, 11.773], [0.931, 7.968, 10.861], [2.138, 6.81, 7.344], [2.214, 2.533, 10.056], [9.702, 9.48, 9.643], [5.7, 9.788, 12.422], [1.281, 2.23, 13.187], [9.245, 4.48, 8.052], [2.243, 1.184, 7.734], [7.773, 6.522, 7.419], [7.474, 6.85, 10.959], [4.112, 9.737, 12.014], [9.147, 3.828, 6.544], [1.614, 5.299, 5.285], [7.797, 2.084, 11.043], [8.038, 7.598, 5.082], [1.598, 0.23, 5.332], [6.657, 4.666, 8.679], [1.607, 3.85, 6.09], [4.051, 5.562, 8.602], [10.165, 6.702, 6.448], [6.602, 9.758, 5.561], [6.916, 9.792, 11.333], [1.216, 6.734, 6.009], [2.181, 5.95, 17.035], [3.155, 8.819, 12.951], [4.89, 9.935, 9.374], [2.69, 1.112, 6.165], [3.309, 7.214, 13.235], [2.563, 6.355, 12.12], [0.464, 9.501, 10.676], [4.127, 9.062, 10.521], [1.729, 6.104, 15.487], [8.066, 5.465, 8.6], [5.201, 4.502, 10.966], [7.989, 0.481, 11.672], [8.619, 6.443, 6.046], [5.19, 9.317, 7.933], [2.451, 5.576, 8.356], [8.099, 9.102, 5.712], [5.7, 3.93, 21.692], [4.23, 7.43, 23.079], [2.934, 2.183, 23.454], [3.832, 7.65, 18.291], [5.377, 9.18, 23.505], [7.357, 5.77, 19.556], [7.24, 9.256, 19.96], [8.229, 3.932, 21.502], [2.065, 3.376, 17.57], [6.816, 5.68, 21.983], [1.566, 2.183, 21.979], [1.59, 2.26, 19.88], [9.445, 9.562, 18.446], [0.165, 6.452, 15.336], [1.567, 9.182, 21.977], [9.478, 5.651, 16.705], [10.628, 2.18, 23.506], [2.784, 0.458, 19.378], [7.321, 8.004, 17.734], [2.935, 9.185, 23.452], [2.933, 5.686, 23.453], [4.23, 0.43, 23.082], [8.086, 3.761, 19.318], [4.083, 2.145, 19.533], [2.881, 3.866, 19.398], [7.573, 5.916, 16.363], [1.837, 5.573, 19.823], [6.999, 3.376, 17.696], [6.94, 9.412, 16.223], [2.98, 7.432, 21.495], [1.858, 9.152, 19.832], [5.375, 5.679, 23.505], [9.264, 4.134, 15.35], [8.184, 5.683, 23.458], [6.849, 2.106, 19.849], [5.453, 1.871, 18.123], [0.45, 3.933, 21.693], [8.956, 1.967, 13.922], [0.451, 7.432, 21.692], [10.628, 9.182, 23.505], [9.481, 7.432, 23.085], [1.413, 0.694, 17.968], [9.713, 1.415, 16.792], [3.57, 4.072, 16.241], [9.682, 4.202, 18.124], [0.329, 10.081, 16.698], [4.229, 3.929, 23.083], [8.23, 0.432, 21.5], [6.961, 0.507, 17.682], [8.186, 2.184, 23.46], [8.231, 7.431, 21.5], [0.305, 2.426, 18.1], [10.063, 6.869, 18.374], [6.817, 2.182, 21.985], [4.209, 0.09, 18.009], [10.36, 9.903, 14.8], [4.376, 4.498, 18.244], [2.98, 0.432, 21.496], [5.702, 0.432, 21.693], [9.482, 0.43, 23.083], [0.451, 0.432, 21.689], [1.565, 5.683, 21.979], [1.902, 7.34, 18.751], [5.376, 2.181, 23.509], [6.818, 9.181, 21.982], [8.203, 0.424, 19.325], [5.704, 7.431, 21.692], [9.48, 3.931, 23.086], [8.185, 9.184, 23.458], [8.524, 7.766, 19.29], [2.977, 3.932, 21.498], [10.627, 5.682, 23.507], [1.558, 0.142, 13.6], [5.626, 6.373, 17.785], [2.213, 10.457, 15.548], [3.45, 9.139, 16.546], [7.088, 0.487, 14.985], [5.304, 8.393, 15.944], [0.093, 10.094, 12.143], [2.112, 4.632, 14.875], [4.822, 2.511, 16.325], [0.169, 5.546, 11.93], [7.861, 8.491, 14.722], [2.868, 2.63, 11.931], [6.592, 4.128, 13.68], [4.934, 5.49, 15.838], [8.78, 10.379, 13.638], [6.654, 6.482, 14.28], [2.65, 7.217, 14.73], [10.168, 3.77, 13.189], [1.473, 8.489, 17.158], [9.382, 2.1, 19.513], [7.52, 2.636, 15.447], [4.855, 6.874, 13.171]]}, "run_times": ["melt and quench of 2 cells with the learned potential PET-MAD, 64 runs (166 atoms): 2,127 to 7,478 s each on 4 vCPUs (AMD EPYC, Intel Xeon).", "r²SCAN relaxation, 128 runs (166 atoms): 109 to 1,569 s each on 16 vCPUs (AMD EPYC, Intel Xeon).", "HSE06 single point, 4 runs (166 atoms): 486 to 1,029 s each on 16 vCPUs (AMD EPYC, Intel Xeon)."]}